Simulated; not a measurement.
{"formula": "TlLaCl4", "space_group": "Pnma", "property": "relaxed structure and formation energy", "method": {"name": "r²SCAN+rVV10", "program": "our DFT code"}, "notes": ["A learned potential took the relaxation's first steps, and DFT finished it. No distortion of lower symmetry was looked for, except any that an order of spins or orbitals brings, so the crystal may be unstable against one.", "The values with spin–orbit coupling rest on a further run, with no atom moved. All the others leave it out. In our tests on six compounds, our DFT code and VASP differed by 0.01 eV per atom on average in the coupling's effect on the formation energy.", "The hull is built from a list of measured and predicted phases of these elements, in the same method. Most of those were relaxed by a learned potential and then loosely by DFT, which in a few left the potential's cell as it was.", "Without spin–orbit coupling, which lowers free atoms of Tl, Pb, Bi and Po, the cohesive energy is too high.", "A label such as Cl1 counts that element's sites, in the structure's order.", "Our list of phases has no other structure of this formula, so none was compared.", "Without spin–orbit coupling, the gap in r²SCAN+rVV10 of a halide of Tl or Pb is typically about 10% too narrow."], "values": {"formation_energy_eV_per_atom": -2.336, "energy_above_hull_meV_per_atom": 0, "cohesive_energy_eV_per_atom": 4.31, "band_gap_eV": 3.4, "gap_is_direct": false, "least_direct_gap_eV": 3.41, "density_g_per_cm3": 5.02, "volume_Å3_per_atom": 26.72, "magnetic_order": "none", "formation_energy_with_spin_orbit_eV_per_atom": -2.306, "band_gap_with_spin_orbit_eV": 3.34, "least_direct_gap_with_spin_orbit_eV": 3.34, "dimensions_of_bonding": 3, "is_polar": false, "nearest_neighbours_Å": {"La–Cl": 2.89, "Tl–Cl": 3.13}, "neighbours": {"Tl": "7 Cl at 3.13 to 3.22 Å", "La": "9 Cl at 2.89 to 3.04 Å [LaCl₉ tricapped trigonal prism]", "Cl1": "3 La (2 at 2.96 and 1 at 3.01 Å) and 1 Tl at 3.17 Å", "Cl2": "1 La at 2.92 Å and 4 Tl (2 at 3.20 and 2 at 3.22 Å)", "Cl3": "2 La at 2.89 Å and 2 Tl at 3.13 and 3.19 Å", "Cl4": "3 La (2 at 3.01 and 1 at 3.04 Å)"}, "lowest_mixture_of_other_formulas": [{"formula": "Tl2LaCl5", "space_group": "Pnma", "share_of_atoms": 0.667, "formation_energy_eV_per_atom": -2.063, "structure_is_from": "Alexandria"}, {"formula": "LaCl3", "space_group": "P6_3/m", "share_of_atoms": 0.333, "formation_energy_eV_per_atom": -2.871, "structure_is_from": "the Materials Project"}], "energy_above_that_mixture_meV_per_atom": -4}, "structure": {"cell": {"a": 7.677, "b": 4.36, "c": 19.158}, "sites": [["Tl", "4c", 0.2181, 0.25, 0.206], ["La", "4c", 0.2511, 0.25, 0.9398], ["Cl", "4c", 0.009, 0.25, 0.0632], ["Cl", "4c", 0.0867, 0.25, 0.8021], ["Cl", "4c", 0.0971, 0.25, 0.3619], ["Cl", "4c", 0.1431, 0.25, 0.5394]], "relaxed_in": "r²SCAN+rVV10", "before_relaxation": {"source": "a calculated one from the Alexandria database", "space_group": "Pnma", "cell": {"a": 7.717, "b": 4.415, "c": 19.789}, "sites": [["Tl", "4c", 0.2088, 0.25, 0.2084], ["La", "4c", 0.2523, 0.25, 0.9406], ["Cl", "4c", 0.0084, 0.25, 0.0621], ["Cl", "4c", 0.0924, 0.25, 0.8059], ["Cl", "4c", 0.0942, 0.25, 0.3648], ["Cl", "4c", 0.1421, 0.25, 0.5358]]}}, "notes_on_the_results": {"notes": ["Through its 7 Cl, Tl shares faces with 2 Tl, edges with 2 Tl and 4 La, and corners with 4 Tl and 3 La. Through its 9 Cl, La shares faces with 2 La, edges with 4 Tl and 4 La, and corners with 3 Tl.", "The formation energy is relative to hcp Tl, double hcp La and Cl₂ molecules.", "The relaxed crystal is itself among the listed phases, one from Alexandria.", "No moments survive from a start with parallel spins.", "The band gap is indirect, from the zone-boundary point k = (0, 0.5, 0) to a point near k = (0.03, 0.37, 0.08). At their nearest, the two edges' k-points lie 0.20 Å⁻¹ apart. The least direct gap lies at the zone-boundary point k = (0, 0.5, 0.5). Here k is in the reciprocal axes of the conventional cell."], "on_the_method": {"known_error": "On compounds with a large volume per atom in our tests, it missed measured formation enthalpies by 0.06 eV per atom and volumes by 1.7% on average. Its competing phases and elements may have used any of our builds. Put on one zero, their energies agreed within 0.13 meV per atom in nine of ten, but about one magnetic run in fifty ended in another state."}}, "run_times": {"relaxation_and_ground_state": ["The learned potential PET-MAD, first guess at the structure, which DFT may not use (24 atoms): 9 s on 4 vCPUs (AMD EPYC).", "Our DFT code, r²SCAN+rVV10 single point (24 atoms, 18 k-points, spin-polarised): 16 s on 16 vCPUs (Intel Xeon).", "Our DFT code, r²SCAN+rVV10 single point (24 atoms, 15 k-points): 30 s on 4 vCPUs (Intel Xeon).", "Our DFT code, r²SCAN+rVV10 relaxation, 2 runs (24 atoms): 19 s (56 k-points, 2 steps) and 36 s (18 k-points, 7 steps) on 16 vCPUs (Intel Xeon).", "Our DFT code, r²SCAN+rVV10 single point with band energies, 3 runs (24 atoms, 18 k-points): from 16 s (bands at 28 k-points) to 24 s (bands at 43 k-points) on 16 vCPUs (Intel Xeon), summing to 57 s.", "Our DFT code, r²SCAN+rVV10+SOC single point with band energies (24 atoms, 15 k-points, bands at 14 k-points): 50 s on 16 vCPUs (Intel Xeon).", "Together these used 50 vCPU-minutes."]}}